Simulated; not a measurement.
{"formula": "Sc5Mg2Rh2Ga", "space_group": "P4/mbm", "property": "orbital make-up of the electronic states", "method": {"name": "r²SCAN, with Löwdin's projections of the states", "program": "our DFT code", "known_error": "In our tests on 61 crystals, our DFT code and VASP agreed within 0.05 eV on a centre and 1 point on a share nine times in ten, but another choice of orbitals often changes a share by 10 to 60% of itself, and typically moves a centre by 0.1 eV, or by 0.3 for an early metal's d and 0.7 for a metal's p."}, "notes": ["Our DFT code projects the states on free atoms' orbitals, made orthogonal by Löwdin's method, and our own script averages over energy, so counts and shares are approximate.", "A shell's centre is the mean energy of the middle 80% of its filled states, over all its element's atoms, and its marks are the means around their 10% and 90% points. Its count includes its share of the bonds, so a formally empty shell has one too.", "Energies are from the Fermi level, and states are counted down to −12 eV, or −17 for Sc 3d, Ga 4s and Ga 4p. A shell may have gaps between its marks, so its centre is a mean and needn't be a level. Weight in a distant band can pull a mark far out, and the centre too.", "Densities of states are of both spins, and are converged to about 5%, except beside narrow peaks and in dips. Those at the Fermi level are averaged over about 0.1 eV, so beside a steep edge they take in its tail.", "The rest of the states lies in shells that aren't named, such as most elements' outer s, or in no orbital, as between the atoms. Most metals' empty p shells aren't projected on, so their neighbours' counts and shares take in part of that weight.", "The d shell of Sc is wide enough to take in part of the neighbours' states, so its weight in the filled states and at the Fermi level can be too high."], "structure": {"cell": {"a": 11.17, "c": 3.351}, "sites": [["Sc", "2c", 0, 0.5, 0.5], ["Sc", "8j", 0.0698, 0.2017, 0.5], ["Mg", "4g", 0.1761, 0.6761, 0], ["Rh", "4g", 0.3703, 0.8703, 0], ["Ga", "2a", 0, 0, 0]], "relaxed_in": "r²SCAN", "starting_structure": "a calculated one from the Alexandria database"}, "values": {"filled_shells": {"Sc 3d": {"electrons_per_atom": 1.9, "centre_eV": -1.69, "lower_mark_eV": -3.6, "upper_mark_eV": -0.2}, "Rh 4d": {"electrons_per_atom": 8.5, "centre_eV": -2.81, "lower_mark_eV": -3.6, "upper_mark_eV": -1.8}, "Ga 4s": {"electrons_per_atom": 1.3, "centre_eV": -6.31, "lower_mark_eV": -7.6, "upper_mark_eV": -3.3}, "Ga 4p": {"electrons_per_atom": 2.8, "centre_eV": -1.92, "lower_mark_eV": -4.4, "upper_mark_eV": -0.5}}, "states_at_the_fermi_level_per_eV_per_atom": 0.83, "mean_states_per_eV_per_atom_in_ranges_from_the_fermi_level": {"−1.5 to 0 eV": 0.66, "−0.3 to 0 eV": 0.92, "0 to 0.3 eV": 0.63, "0 to 1.5 eV": 0.7}, "shares_at_the_fermi_level_percent": {"Sc 3d": 64, "Ga 4p": 7, "Rh 4d": 5, "the rest": 24}, "states_at_the_fermi_level_per_eV_per_atom_of_its_element": {"Sc 3d": 1.07, "Rh 4d": 0.19, "Ga 4s": 0.023, "Ga 4p": 0.54}}, "ground_state": {"method": "r²SCAN", "program": "our DFT code", "energy_above_hull_meV_per_atom": 67, "magnetic_order": "none"}, "notes_on_the_results": {"notes": ["Within 1.5 eV of the Fermi level the density of states, per eV and atom and averaged over about 0.1 eV, is highest (0.96) at −0.10 eV. Within 1.5 eV of the Fermi level it is lowest (0.38) at −0.80 eV."]}, "run_times": {"this_property": ["Our DFT code, r²SCAN single point with density of states (20 atoms, 176 k-points, 720-point k-mesh for the density of states): 65 s on 16 vCPUs (Intel Xeon)."]}}